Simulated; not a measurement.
{"formula": "HoNiSb", "space_group": "F-43m", "property": "an insulator's quasiparticle gap, as photoemission measures it", "method": {"name": "G₀W₀, starting from the crystal as relaxed in r²SCAN", "program": "dft", "settings": {"start": "r²SCAN"}, "as_run": ["G₀W₀ from r²SCAN, by the DFT code, on the structure that r²SCAN relaxed in the DFT code, with the screening's full dependence on frequency and without spin–orbit coupling or phonons."], "by_quantity": ["band gap, least direct gap: G₀W₀ from r²SCAN"], "in_general": "One step of many-body perturbation theory corrects a starting functional's band edges for screened exchange and correlation. Excitons, phonons and spin–orbit coupling, which usually lower absorption edges, are left out. Started from r²SCAN it averaged 0.1 eV above 24 simple solids' measured gaps, and started from HSE06 0.3, scattering by 0.2. Those tests extrapolated the basis, where this calculation takes the DFT code's correction for it, and their errors needn't hold where compact d or f levels form a band edge. The DFT code calculates the quasiparticle levels. Our own scripts extrapolate them in k-points, apply the DFT code's correction for the incomplete basis, interpolate the corrections onto the crystal's denser bands, and for heavy atoms may estimate spin–orbit coupling from its effect in r²SCAN.", "caveats": ["Our PAW files hold the 4f electrons of Ho in the core, as those of a trivalent ion, so its 4f moments and levels are left out unless a method treats that shell by name."]}, "notes": ["G₀W₀ from r²SCAN, by the DFT code, on the structure that r²SCAN relaxed in the DFT code, with the screening's full dependence on frequency and without spin–orbit coupling or phonons."], "caution": "Some of these results are doubtful; see the notes after them.", "values": {"band_gap_by_G₀W₀_from_r²SCAN_in_eV": 0.55, "least_direct_gap_by_G₀W₀_from_r²SCAN_in_eV": 1.45, "excess_of_the_least_direct_gap_over_the_band_gap_by_G₀W₀_from_r²SCAN_in_eV": 0.9}, "structure": {"cell": {"a": 6.286}, "sites": [["Ho", "4a", 0, 0, 0], ["Ni", "4c", 0.25, 0.25, 0.25], ["Sb", "4b", 0.5, 0.5, 0.5]], "relaxed_in": "r²SCAN", "starting_structure": "a measured one from the Crystallography Open Database"}, "notes_on_the_results": {"notes": ["Band gap by G₀W₀: 0.55 eV, indirect, from Γ to X. The least direct gap is 1.45 eV, at a point near k = (0.14, 0.04, 0.01). Here k is in the reciprocal axes of the conventional cell.", "In r²SCAN, G₀W₀'s two edge states lie 0.40 eV apart. The quasiparticles' weights Z are 0.77 at the top and 0.72 at the bottom.", "Convergence: 343 k-points, with the screening and the empty bands cut off at 100 eV, give an unconverged 0.95 eV between the final edge states. Extrapolating the mesh, from 128 and 343 points, changes that by 0.00 eV. The DFT code's own correction for the incomplete basis, taken from two further runs on that finer mesh, one without it and one with it and with the program's own choice of bands and screening cutoff, changes those states' separation by −0.39 eV. An edge lies between the mesh's points, where the correction is interpolated. The numerical error is about ±0.25 eV, mostly from the basis. That error's share from the basis isn't measured for this crystal, but is taken as 40% of the correction, and at least 0.25 eV.", "The compact d levels of Ni converge very slowly with the basis in GW, so where they form a band edge, the gap rests on the DFT code's correction for that basis, and may be off by a few tenths of an eV. If the gap lies between d levels of Ni, it is among the least sure in GW, and two starts can differ by over 0.5 eV. The 4f electrons of Ho are held in the core, so this is the gap between the other bands, and any 4f level inside it is missed. Spin–orbit coupling on Sb can narrow the gap by tenths of an eV or more where its p or d states form a band edge, above all a degenerate one."], "on_the_method": {"caveats": ["The compact d levels of Ni converge very slowly with the basis in GW, so where they form a band edge, the gap rests on the DFT code's correction for that basis, and may be off by a few tenths of an eV.", "An edge lies between the mesh's points, where the correction is interpolated. The numerical error is about ±0.25 eV, mostly from the basis. That error's share from the basis isn't measured for this crystal, but is taken as 40% of the correction, and at least 0.25 eV."], "uncertainty_of_the_calculation": {"band gap": "0.25 eV"}}}, "run_times": {"this_calculation": ["G₀W₀@r²SCAN quasiparticle energies with their ground state, 2 runs (3 atoms, 163 bands, 100 eV screening cutoff): 63 s (128 k-points) and 4.3 min (7×7×7 k-mesh) on 4 vCPUs (Intel Xeon).", "G₀W₀@r²SCAN quasiparticle energies without the basis correction, with their ground state (3 atoms, 7×7×7 k-mesh, 163 bands, 100 eV screening cutoff): 1.8 min on 4 vCPUs (Intel Xeon).", "G₀W₀@r²SCAN quasiparticle energies with the basis correction, with their ground state (3 atoms, 7×7×7 k-mesh, 119 bands, 100 eV screening cutoff): 1.8 min on 4 vCPUs (Intel Xeon).", "r²SCAN single point with band energies (3 atoms, 7×7×7 k-mesh, bands at 24 k-points): 6 s on 4 vCPUs (Intel Xeon).", "Together these used 36 vCPU-minutes."]}}